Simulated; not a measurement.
{"formula": "EuF2", "space_group": "Fm-3m", "property": "the optical frequencies, with the atoms that move in each", "method": {"name": "lattice dynamics at Γ, starting from the crystal as relaxed in r²SCAN", "program": "our DFT code", "run_in": "r²SCAN", "as_run": ["Our DFT code calculated the vibrations at Γ from displacements in r²SCAN, for the relaxed crystal, in its magnetic order."], "in_general": "The harmonic frequencies at the zone centre of the primitive cell are calculated in the ground state's own method and magnetic order, for a metal or an insulator. They leave out the longitudinal shift, anharmonicity and the rest of the zone, so they can't show that a crystal is stable. Against 15 or more crystals' measurements, r²SCAN's and HSE06's highest frequency was typically 2 or 3% off, more if soft. Our DFT code gives the force constants, or VASP the forces on displaced atoms, from which our own scripts take them. The scripts impose the crystal's symmetry and the acoustic sum rule, and find the modes.", "caveats": ["The ground state's runs didn't search the filling of the open d or f shell, so a state of lower energy, perhaps with a gap, may have been missed."]}, "notes": ["Our DFT code calculated the vibrations at Γ from displacements in r²SCAN, for the relaxed crystal, in its magnetic order."], "values": {"lowest_optical_vibration_at_Γ_in_cm⁻¹": 186, "highest_vibration_at_Γ_without_the_longitudinal_shift_in_cm⁻¹": 287}, "structure": {"cell": {"a": 5.807}, "sites": [["Eu", "4a", 0, 0, 0], ["F", "8c", 0.25, 0.25, 0.25]], "relaxed_in": "r²SCAN", "starting_structure": "a measured one from the Crystallography Open Database"}, "notes_on_the_results": {"notes": ["Optical vibrations at Γ in cm⁻¹, each with the element that has the largest share of its kinetic energy: 186 (×3, 80% F), 287 (×3, 100% F). In a polar crystal these are the transverse frequencies.", "Each element's frequency in cm⁻¹, if one of its atoms moved in every primitive cell, all in step, with the other atoms held, as a root mean square over sites and directions: Eu 83 and F 235. The root mean square of all the frequencies at Γ, with the three acoustic ones as zero, is 198 cm⁻¹."]}, "run_times": {"this_calculation": ["Our DFT code, r²SCAN finite-difference Γ-point phonons with their ground state (3 atoms, 16×16×16 k-mesh, spin-polarised): 37 s on 16 vCPUs (Intel Xeon)."]}}